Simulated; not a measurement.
{"formula": "AuO", "space_group": "C2/m", "property": "orbital make-up of the electronic states", "method": {"name": "r²SCAN+rVV10, with Löwdin's projections of the states", "program": "our DFT code", "known_error": "In our tests on 61 crystals, our DFT code and VASP agreed within 0.05 eV on a centre and 1 point on a share nine times in ten, but another choice of orbitals often changes a share by 10 to 60% of itself, and typically moves a centre by 0.1 eV, or by 0.3 for an early metal's d and 0.7 for a metal's p."}, "notes": ["Our DFT code projects the states on free atoms' orbitals, made orthogonal by Löwdin's method, and our own script averages over energy, so counts and shares are approximate.", "A shell's centre is the mean energy of the middle 80% of its filled states, over all its element's atoms, and its marks are the means around their 10% and 90% points. Its count includes its share of the bonds, so a formally empty shell has one too.", "What a shell has below the lowest energy that is counted, as in the 2s bands of N, O and F, is left out, so its count can be short.", "Energies are from the valence-band top, and states are counted down to −12 eV. A shell may have gaps between its marks, so its centre is a mean and needn't be a level. Weight in a distant band can pull a mark far out, and the centre too.", "The shares of the highest filled and the lowest empty state are means over any states that are degenerate with them. Those within 0.3 eV can differ, since a flatter band nearby can outweigh that state.", "The rest of the states lies in shells that aren't named, such as most elements' outer s, or in no orbital, as between the atoms. Most metals' empty p shells aren't projected on, so their neighbours' counts and shares take in part of that weight.", "These states are calculated without spin–orbit coupling, which would split Au 5d."], "caution": "The crystal's structure or ground state is in some doubt; see the notes after the results.", "values": {"filled_shells": {"Au 5d": {"electrons_per_atom": 9.1, "centre_eV": -3.94, "lower_mark_eV": -7.4, "upper_mark_eV": -1.9}, "O 2p": {"electrons_per_atom": 4.9, "centre_eV": -5.17, "lower_mark_eV": -8.3, "upper_mark_eV": -1.7}}, "shares_within_0.3_eV_of_the_valence_band_top_percent": {"Au 5d": 59, "O 2p": 27, "the rest": 14}, "shares_within_0.3_eV_of_the_conduction_band_bottom_percent": {"Au 5d": 47, "O 2p": 41, "the rest": 12}, "shares_of_the_highest_filled_state_percent": {"Au 5d": 54, "O 2p": 36, "the rest": 10}, "shares_of_the_lowest_empty_state_percent": {"Au 5d": 49, "O 2p": 41, "the rest": 9}}, "structure": {"cell": {"a": 6.321, "b": 3.06, "c": 6.227, "beta": 81.94}, "sites": [["Au", "2a", 0, 0, 0], ["Au", "2d", 0, 0.5, 0.5], ["O", "4i", 0.0925, 0, 0.2971]], "relaxed_in": "r²SCAN+rVV10", "starting_structure": "a calculated one from the Alexandria database"}, "ground_state": {"method": "r²SCAN+rVV10", "program": "our DFT code", "energy_above_hull_meV_per_atom": 63, "magnetic_order": "none"}, "notes_on_the_results": {"notes": ["The remaining notes are on the crystal's structure and ground state.", "The crystal's relaxation moved far from the starting structure.", "Another structure of this formula, one built by analogy with a form of AgO, in space group P2_1/c, lies 40 meV per atom below the crystal.", "In r²SCAN+rVV10, a gap as narrow as this crystal's is often half the real one, or less."]}, "run_times": {"this_property": ["Our DFT code, r²SCAN+rVV10 single point with density of states (4 atoms, 605 k-points, 3,600-point k-mesh for the density of states): 10 s on 16 vCPUs (AMD EPYC)."]}}